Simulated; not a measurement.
{"formula": "Ba2ZnSe2F2", "space_group": "P-4m2", "property": "relaxed structure and formation energy", "method": {"name": "r²SCAN", "program": "dft", "known_error": "On compounds other than oxides and halides in our tests, it missed measured formation enthalpies by 0.06 eV per atom and volumes by 1.6% on average. Its competing phases and elements may have used any of our builds. Put on one zero, their energies agreed within 0.13 meV per atom in nine of ten, but about one magnetic run in fifty ended in another state."}, "notes": ["A learned potential took the relaxation's first steps, and DFT finished it. No distortion of lower symmetry was looked for, except any that an order of spins or orbitals brings, so the crystal may be unstable against one.", "The hull is built from a list of measured and predicted phases of these elements, in the same method. Most of those were relaxed by a learned potential and then loosely by DFT, which in a few left the potential's cell as it was.", "A label such as F1 counts that element's sites, in the structure's order.", "The formation energy is relative to bcc Ba, hcp Zn, trigonal Se and F₂ molecules.", "Our list of phases has no other structure of this formula, so none was compared.", "The gap in r²SCAN is typically 20 to 30% too narrow, by our tests."], "structure": {"cell": {"a": 4.223, "c": 9.198}, "sites": [["Ba", "2g", 0, 0.5, 0.3296], ["Zn", "1a", 0, 0, 0], ["Se", "2g", 0, 0.5, 0.8485], ["F", "1c", 0.5, 0.5, 0.5], ["F", "1d", 0, 0, 0.5]], "relaxed_in": "r²SCAN", "before_relaxation": {"source": "a calculated one from the Open Quantum Materials Database", "space_group": "P-4m2", "cell": {"a": 4.222, "c": 9.183}, "sites": [["Ba", "2g", 0, 0.5, 0.3275], ["Zn", "1a", 0, 0, 0], ["Se", "2g", 0, 0.5, 0.8474], ["F", "1c", 0.5, 0.5, 0.5], ["F", "1d", 0, 0, 0.5]]}}, "values": {"formation_energy_eV_per_atom": -2.701, "energy_above_hull_meV_per_atom": 20, "cohesive_energy_eV_per_atom": 4.47, "band_gap_eV": 2.28, "gap_is_direct": true, "least_direct_gap_eV": 2.28, "density_g_per_cm3": 5.43, "volume_Å3_per_atom": 23.43, "magnetic_order": "none", "dimensions_of_bonding": 3, "is_polar": false, "nearest_neighbours_Å": {"Zn–Se": 2.53, "Ba–F": 2.63}, "neighbours": {"Ba": "4 F at 2.63 Å and 4 Se at 3.41 Å [BaF₄Se₄ square antiprism]", "Zn": "4 Se at 2.53 Å [ZnSe₄ tetrahedron]", "Se": "2 Zn at 2.53 Å (113° apart) and 4 Ba at 3.41 Å", "F1": "4 Ba at 2.63 Å", "F2": "4 Ba at 2.63 Å"}, "shortest_distances_of_other_pairs_Å": {"Ba–Zn": 3.69}, "lowest_mixture_of_other_formulas": [{"formula": "BaF2", "space_group": "Fm-3m", "share_of_atoms": 0.429, "formation_energy_eV_per_atom": -4.183, "structure_is_from": "the Materials Project"}, {"formula": "Ba2ZnSe3", "space_group": "Pnma", "share_of_atoms": 0.429, "formation_energy_eV_per_atom": -1.881, "structure_is_from": "the Materials Project"}, {"formula": "ZnSe", "space_group": "F-43m", "share_of_atoms": 0.143, "formation_energy_eV_per_atom": -0.851, "structure_is_from": "the Materials Project"}], "energy_above_that_mixture_meV_per_atom": 20}, "notes_on_the_results": {"notes": ["Through its 4 Se and 4 F, Ba shares faces with 4 Ba, edges with 4 Ba and 2 Zn, and corners with 4 Ba and 4 Zn. Through its 4 Se, Zn shares edges with 4 Ba, and corners with 8 Ba and 4 Zn (Zn–Se–Zn 113°).", "No moments survive from a start with parallel spins.", "The band gap is direct, at Γ."]}, "run_times": {"relaxation_and_ground_state": ["The learned potential PET-MAD, first guess at the structure, which DFT may not use (7 atoms): 11 s on 4 vCPUs (AMD EPYC).", "r²SCAN single point, 2 runs (7 atoms): 12 s (64 k-points, spin-polarised) and 13 s (256 k-points) on 4 vCPUs (AMD EPYC).", "r²SCAN relaxation (7 atoms, 64 k-points, 5 steps): 12 s on 4 vCPUs (AMD EPYC).", "r²SCAN single point with band energies, 2 runs (7 atoms, 64 k-points): 7 s (bands at 3 k-points) and 19 s (bands at 58 k-points) on 4 vCPUs (AMD EPYC).", "Together these used 4.9 vCPU-minutes."]}}